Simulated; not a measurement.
{"formula": "Tl2Pd3(P2O7)2", "space_group": "Imma", "property": "band gap", "method": {"name": "HSE06, without phonons or spin–orbit coupling, but for the values that name the coupling", "program": "dft", "known_error": "We have no test on such crystals, and in our tests on nine compounds of Pd, Pt or Ir without moments, none an oxide, fluoride or chloride, HSE06 missed the measured gap by 0.3 eV on average, either way."}, "notes": ["If this gap lies between the filled and the empty d levels of Pd, excitations within that shell can absorb light far below it.", "The change that spin–orbit coupling makes to the gap is from HSE06 made self-consistent with it.", "Coordinates of k are in the reciprocal axes of the conventional cell."], "structure": {"cell": {"a": 10.011, "b": 14.091, "c": 10.034}, "sites": [["Tl", "8h", 0, 0.0258, 0.3116], ["Pd", "4a", 0, 0, 0], ["Pd", "4c", 0.25, 0.25, 0.25], ["Pd", "4e", 0, 0.25, 0.55], ["P", "16j", 0.2187, 0.1495, 0.978], ["O", "8i", 0.1682, 0.25, 0.9209], ["O", "16j", 0.1324, 0.142, 0.5545], ["O", "16j", 0.1426, 0.0733, 0.9028], ["O", "16j", 0.1867, 0.1465, 0.1269]], "relaxed_in": "r²SCAN", "starting_structure": "a calculated one from the Materials Project"}, "values": {"band_gap_eV": 3.39, "gap_type": "indirect", "valence_top_at": "Γ", "conduction_bottom_at": "zone-boundary point k = (0, 1, 0)", "least_direct_gap_eV": 3.46, "least_direct_gap_at": "Γ", "band_gap_with_spin_orbit_eV": 3.37, "least_direct_gap_with_spin_orbit_eV": 3.45}, "ground_state": {"method": "r²SCAN", "program": "dft", "energy_above_hull_meV_per_atom": 0, "band_gap_eV": 1.73, "band_gap_with_spin_orbit_eV": 1.7, "magnetic_order": "none"}, "run_times": {"this_property": ["HSE06 single point with band energies (46 atoms, 16 k-points, bands at 4 k-points): 49 s on 32 vCPUs (AMD EPYC).", "HSE06 single point (46 atoms, 2×2×2 k-mesh): 22 s on 32 vCPUs (AMD EPYC).", "HSE06+SOC single point (46 atoms, 2×2×2 k-mesh): 1.7 min on 32 vCPUs (AMD EPYC).", "Together these used 92 vCPU-minutes."]}}